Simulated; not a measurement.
{"formula": "Cu8Fe2O5(PO4)4", "space_group": "C2", "property": "effective masses", "method": {"name": "r²SCAN+U without spin–orbit coupling or phonons, as the bare bands' conductivity masses, averaged over each edge's carriers at 300 K", "program": "The DFT code and BoltzTraP2 26.3.1"}, "notes": ["A carrier's mass is the harmonic mean over directions.", "The distance to the next band is the least at one k-point, among the states within 0.1 eV of the edge.", "The moments are held in their order, which a real crystal may have lost at 300 K. Another order, even of nearly the same energy, can halve or double a heavy mass.", "Values are capped at 50 mₑ. A heavier mass is only rough, and the interpolation's noise can make it far too light.", "These masses can depend strongly on the U, and with the same U two codes differed by a quarter in one of our tests. Real carriers in such a crystal may hop as small polarons, which are left out.", "The remaining notes are on the crystal's structure and ground state.", "r²SCAN binds monovalent Cu in oxides too weakly against divalent Cu and the metal, by about 0.1 eV for each Cu atom in our test against measurement. So it makes Cu₂O unstable against CuO and Cu, though the real one is stable.", "r²SCAN+U can choose the wrong magnetic order, or give one to a crystal that really has none."], "caution": "Some of these results are doubtful; see the notes after them.", "structure": {"cell": {"a": 15.93, "b": 5.977, "c": 9.55, "beta": 114.24}, "sites": [["Cu", "4c", 0.0309, 0, 0.8191], ["Cu", "4c", 0.1104, 0.2522, 0.4439], ["Cu", "4c", 0.1202, 0.7626, 0.4492], ["Cu", "4c", 0.127, 0.9886, 0.1303], ["Fe", "4c", 0.2466, 0.2615, 0.0002], ["P", "4c", 0.0832, 0.5185, 0.7083], ["P", "4c", 0.2287, 0.5168, 0.2775], ["O", "2a", 0, 0.0693, 0], ["O", "4c", 0.025, 0.3094, 0.6883], ["O", "4c", 0.0299, 0.7372, 0.684], ["O", "4c", 0.0996, 0.0052, 0.3056], ["O", "4c", 0.1262, 0.51, 0.5873], ["O", "4c", 0.1566, 0.5164, 0.3438], ["O", "4c", 0.1595, 0.0069, 0.9494], ["O", "4c", 0.1604, 0.5159, 0.8758], ["O", "4c", 0.1715, 0.0154, 0.5977], ["O", "4c", 0.2155, 0.309, 0.177], ["O", "4c", 0.2176, 0.7302, 0.18]], "relaxed_in": "r²SCAN+U (U = 2.5 eV on Fe)", "starting_structure": "a calculated one from the Materials Project"}, "values": {"electron_mass_mₑ": 11, "electron_masses_by_direction_mₑ": {"along b": 6.2, "along c": 9.9, "normal to the bc plane": "over 50"}, "electron_density_of_states_mass_mₑ": 10, "effective_density_of_conduction_states_at_300_K_per_cm3": 8e+20, "distance_to_the_next_conduction_band_of_its_spin_eV": 0.0, "hole_mass_mₑ": 33, "hole_masses_by_direction_mₑ": {"along b": 11, "at 5° from c": "over 50", "at 5° from the normal to the bc plane": "over 50"}, "hole_density_of_states_mass_mₑ": 14, "effective_density_of_valence_states_at_300_K_per_cm3": 1.3e+21, "distance_to_the_next_valence_band_of_its_spin_eV": 0.0}, "ground_state": {"method": "r²SCAN+U", "program": "dft", "energy_above_hull_meV_per_atom": 24, "magnetic_order": "antiferromagnetic"}, "notes_on_the_results": {"notes": ["Electrons: 6.16 mₑ along b, 9.93 along c and over 85 normal to the bc plane, with a harmonic mean of 10.9. Their density-of-states mass, with all bands and valleys, is 10.1 mₑ. At the edge's own wavevector, the next band of its spin lies 0.02 eV higher. Among the states within 0.1 eV of the edge, that vertical distance falls to zero.", "Holes: 11.3 mₑ along b, 460 at 5° from c and 830 at 5° from the normal to the bc plane, with a harmonic mean of 32.7. Their density-of-states mass, with all bands and valleys, is 13.9 mₑ. At the edge's own wavevector, the next band of its spin lies 0.02 eV lower. Among the states within 0.1 eV of the edge, that vertical distance falls to zero.", "HSE06 puts a band edge in another valley, so the masses may differ from these.", "The gap of these bands, 0.93 eV, is well under HSE06's, 2.38, but HSE06 can overstate the gaps of such compounds, so either may be the nearer.", "The magnetic cell is twice as large as the crystal's primitive cell. That folds the bands, so the next band can be the same one, brought from another wavevector.", "The remaining notes are on the crystal's structure and ground state.", "The crystal's relaxation began in space group C2/m with 35 atoms in the primitive cell, and didn't keep that symmetry.", "The crystal has moments on Cu, which has no U, and in our tests on such compounds the gap in r²SCAN+U was typically a third of HSE06's."], "on_the_method": {"known_error": "We have no test on magnets or on bands as narrow as its electrons' and holes', whose masses depend strongly on the functional and the U, and whose real carriers often hop as small polarons."}}, "run_times": {"this_property": ["r²SCAN+U single point with band energies, 11 runs (70 atoms, 64 k-points, spin-polarised): from 2.0 min (bands at 1 k-point) to 9.3 min (bands at 108 k-points) on 16 vCPUs (AMD EPYC), summing to 73 min.", "BoltzTraP2, band interpolation and Boltzmann transport (70 atoms, 28 bands, 227 irreducible k-points): 6 s on 4 vCPUs (AMD EPYC).", "Together these used 20 vCPU-hours."]}}